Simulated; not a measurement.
{"formula": "SiC", "space_group": "P6_3mc", "property": "Seebeck coefficient against doping and temperature", "of": {"carriers": "holes"}, "method": {"name": "Boltzmann equation at a constant relaxation time, on HSE06's bands with spin–orbit coupling, as our own script fitted them to its levels and r²SCAN's", "program": "The DFT code and BoltzTraP2 26.3.1", "known_error": "In our only tests with gaps over 1 eV in r²SCAN, on three oxides and TiCoSb, whose gaps reach 2.2 eV, it fell short of all 14 measured coefficients, typically by a third. Our checks add no k-points between the lines that a note describes, so a value can occasionally be off by several times what they show, above all where many bands cross near an edge, as in a supercell."}, "notes": ["Each mass is that of one parabolic band with as many holes and the same conductivity or Seebeck coefficient.", "The values without an axis are for grains of all orientations side by side.", "While one sign of carrier conducts, the coefficient depends on how the relaxation time changes with energy, and not on its length. The second set of values has scattering in proportion to the density of states, which in doped crystals missed measurements by more, nearly always falling short, and sometimes had the wrong sign.", "Doping only moves the Fermi level in the static crystal's bands, which is crude at 10²¹ per cm³. Phonon drag and polarons are left out, and whether the crystal can be so doped or so heated isn't calculated.", "The remaining notes are on the crystal's structure and ground state.", "The gap in r²SCAN is typically 20 to 30% too narrow, by our tests."], "caution": "Some of these results are doubtful; see the notes after them.", "structure": {"cell": {"a": 3.079, "c": 15.106}, "sites": [["Si", "2a", 0, 0, 0], ["Si", "2b", "1/3", "2/3", 0.1668], ["Si", "2b", "1/3", "2/3", 0.8333], ["C", "2a", 0, 0, 0.3746], ["C", "2b", "1/3", "2/3", 0.0418], ["C", "2b", "1/3", "2/3", 0.7083]], "relaxed_in": "r²SCAN", "starting_structure": "a measured one from the Crystallography Open Database"}, "values": {"net_doping_per_cm3": [1e+18, 1e+19, 1e+20, 1e+21], "seebeck_coefficient_microvolt_per_K": {"300 K": [606, 408, 215, 61], "600 K": [688, 489, 293, 116], "900 K": [738, 540, 343, 159]}, "seebeck_coefficient_with_scattering_by_density_of_states_microvolt_per_K": {"300 K": [555, 358, 172, 37], "600 K": [640, 442, 247, 82], "900 K": [692, 493, 297, 122]}, "seebeck_coefficient_by_axis_microvolt_per_K": {"a": {"300 K": [604, 406, 213, 65], "600 K": [689, 491, 295, 123], "900 K": [743, 545, 348, 165]}, "c": {"300 K": [610, 412, 220, null], "600 K": [684, 485, 288, null], "900 K": [728, 529, 332, null]}}, "conductivity_over_relaxation_time_1e18_per_ohm_m_s": {"300 K": [0.023, 0.23, 2.4, 24], "600 K": [0.024, 0.24, 2.4, 23], "900 K": [0.023, 0.23, 2.3, 22]}, "conductivity_over_relaxation_time_by_axis_1e18_per_ohm_m_s": {"a": {"300 K": [0.024, 0.24, 2.5, 24], "600 K": [0.024, 0.24, 2.4, 23], "900 K": [0.024, 0.24, 2.4, 23]}, "c": {"300 K": [0.023, 0.23, 2.4, null], "600 K": [0.024, 0.24, 2.4, null], "900 K": [0.022, 0.22, 2.2, null]}}, "fermi_level_below_the_valence_band_top_eV": {"300 K": [-0.11, -0.05, 0.02, 0.16], "600 K": [-0.28, -0.16, -0.03, 0.15], "900 K": [-0.47, -0.29, -0.11, 0.12]}, "conductivity_mass_in_electron_masses": {"300 K": [1.2, 1.2, 1.2, 1.2], "600 K": [1.2, 1.2, 1.2, 1.2], "900 K": [1.2, 1.2, 1.2, 1.3]}, "seebeck_mass_in_electron_masses": {"300 K": [2.4, 2.4, 2.4, 2.1], "600 K": [2.2, 2.2, 2.2, 2.2], "900 K": [2.2, 2.2, 2.2, 2.2]}, "highest_power_factor_over_relaxation_time_1e10_W_per_m_K2_s": {"300 K": 13, "600 K": 32, "900 K": 56}, "doping_at_that_power_factor_per_cm3": {"300 K": 3e+20, "600 K": 6e+20, "900 K": 1e+21}, "seebeck_coefficient_at_that_power_factor_microvolt_per_K": {"300 K": 139, "600 K": 149, "900 K": 159}, "gap_of_these_bands_eV": 2.91}, "ground_state": {"method": "r²SCAN", "program": "dft", "energy_above_hull_meV_per_atom": 0, "magnetic_order": "none"}, "notes_on_the_results": {"notes": ["The bands are r²SCAN's, corrected by a fit to HSE06's own levels at 57 k-points. Near the edges the fit misses a point that is left out of it by about 1 meV, on average.", "The bands have a gap of 2.91 eV, against a gap of 2.38 eV in r²SCAN with spin–orbit coupling.", "The sums count the calculated bands' states within 1.2 eV of the band edges, with BoltzTraP2's limit on the Fermi function's argument (fd._FD_XMAX) set to 60. For the second set, our script finds the mean squared velocity at each energy in bins of 0.005 meV, on up to eight randomly shifted k-meshes.", "BoltzTraP2 interpolated the bands from 207 k-points that symmetry leaves distinct, and misses further points near the edges by about 2 meV. The crystal's lattice planes lie up to 15.1 Å apart, so each k-point near a band edge was put on a line of 12 across the zone, at right angles to those planes. As a check, the sums were repeated with lines of half as many, and with a Fourier series that is smoother from one line to the next, each time with other random shifts. That changes the given tables of Seebeck coefficients and conductivities by 5% or less, with a coefficient's size taken as at least 86 μV/K and at most 500. Any that it changes by over 5%, or doesn't give, is null, as is an axis's coefficient wherever its conductivity is. So is any mass or power factor that rests on one, or itself changes by over 10%, or whose best doping isn't settled.", "The highest power factor is sought among the dopings of 10¹⁷ to 10²¹ per cm³ that give the coefficient the carriers' own sign, and leave the Fermi level within 0.5 eV of the gap. At 900 K it is still rising at one of those limits.", "The remaining notes are on the crystal's structure and ground state.", "One structure of this formula that might lie lower, SiC (a second form in space group R3m, with 98 atoms in its primitive cell), went uncalculated, so the energy above the hull may be too low."]}, "run_times": {"this_property": ["r²SCAN+SOC single point with band energies, 5 runs (12 atoms, 128 k-points): from 9 s (bands at 41 k-points) to 42 s (bands at 92 k-points) on 16 vCPUs, summing to 97 s.", "Gaussian-process model of a hybrid's correction to the bands, 3 runs: 2 s each on 4 vCPUs (AMD EPYC), summing to 6 s.", "HSE06+SOC single point with band energies, 2 runs (12 atoms, 72 k-points, light settings): 3.7 min (bands at 19 k-points) and 7.5 min (bands at 24 k-points) on 16 vCPUs (AMD EPYC).", "BoltzTraP2, band interpolation and Boltzmann transport, 3 runs (12 atoms, 32 bands): from 53 s to 60 s (both of those: 207 irreducible k-points) on 4 vCPUs (AMD EPYC), summing to 2.9 min.", "Together these used 3.6 vCPU-hours."]}}